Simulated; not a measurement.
{"property": "adsorption energy", "adsorbate": "N", "adsorbate_name": "nitrogen atom", "adsorbate_formula": "N", "surface": "bare RuO₂(110)", "series": ["Adsorption of single atoms on bare RuO₂(110), changing the element", "Adsorption of NHx on bare RuO₂(110), changing the number of H", "Adsorption of N on the bare (110) faces of rutile oxides, changing the metal"], "definition": "The energy of the slab with one adsorbate, less those of the relaxed clean slab and the free adsorbate, so that a negative one means binding. It has no zero-point, thermal or spin–orbit term.", "method": "Plane-wave PAW DFT, with a dipole correction and Gaussian smearing of 0.2 eV, extrapolated to none. r²SCAN+rVV10 relaxed the slabs at a cutoff of 570 eV with a shifted 2×2 mesh, and their energies are single points with a Γ-centred 3×3 mesh. rev-vdW-DF2, vdW-DF2 and RPBE each relaxed the lowest structure and its references again, with no search of its own (so a looser form may be lower in it) and with the slab scaled to its own lattice, at 510 eV (570 for vdW-DF2). The free adsorbate is in a box, at Γ with 0.01 eV of smearing. The DFT code's cutoffs are the middle of a smooth edge, and its single points have its search for lower electronic states. Its runs with the adsorbate are spin-polarised, with a free moment.", "slab": "The slab was cut from the bulk crystal, with 3 trilayers. The lowest is held at the bulk's places. Its cell has 72 O and 36 Ru, and one adsorbate on one side, which is 0.85 per nm².", "search": "The learned potential PET-MAD with D3 and another learned potential proposed poses from 128 starts and 8 further moves. DFT took a few steps in 11 trials, and went on to relax 3. The search didn't look for reactions with the surface or for sites beneath it, which may lie lower. Starts were put in contact, so a barrier may lie between the gas and a structure here.", "known_errors": "Against 5 measured energies of small molecules on RuO₂, IrO₂ and TiN, r²SCAN+rVV10 failed our check. It missed them by 0.47 eV on average (41% of their mean), mostly binding too strongly. The other methods' errors in the energies were 31% in rev-vdW-DF2, 17% in vdW-DF2 and 36% in RPBE. Against the RPA on its own structures, on Cu, Ru, Mo and TiN, r²SCAN+rVV10 bound molecules more strongly by 0.42 eV on average (44%, in 38 cases), and atoms and radicals by 0.45 eV (12%, in 17). rev-vdW-DF2 did so by 21% and 13%. In 70 random cases, two searches that were at least as thorough as this one differed by over 0.05 eV in five (by up to 1.2 eV, or about 50%), and in a sixth only one of them found a minimum with the molecule whole. So a lower structure is missed in a few per cent or more. In 25 cases, 1.3 to 2 times the area moved the energy by 0.02 eV on average (1%), and 0.19 at most. On ten metallic faces two more held layers moved CO's and O's energies by 0.06 eV on average (2%), and by 0.13 at most.", "notes": ["This slab's lowest state is magnetic in r²SCAN+rVV10, and more weakly so in RPBE, which wasn't checked against a measurement.", "That magnetism lowers the clean slab by 2.4 eV in r²SCAN+rVV10, which is probably much exaggerated."], "adsorption_energy_eV": {"r²SCAN+rVV10": -3.69, "rev-vdW-DF2": -4.0, "vdW-DF2": -3.87, "RPBE": -3.73}, "agreement": "The 4 functionals agree on the sign. They span 0.31 eV, or 8% of r²SCAN+rVV10's value.", "the_same_from_half_of_N2_eV": {"r²SCAN+rVV10": 1.1, "rev-vdW-DF2": 1.16, "vdW-DF2": 1.25, "RPBE": 1.33}, "lower_product_from_another_start": {"about": "So in r²SCAN+rVV10 the whole adsorbate is at best metastable. The barrier to this wasn't calculated and may be high, and other products may lie lower.", "binding": "It has become NO (with O from the slab, bonded to the surface's Ru). Within the slab 2 Ru–O bonds opened.", "energy_from_the_same_zero_eV": {"r²SCAN+rVV10": -3.89, "rev-vdW-DF2": -4.63, "vdW-DF2": -4.09, "RPBE": -4.35}}, "in_r²SCAN+rVV10": {"geometry": {"about": "A bond here is a distance within 0.4 Å of the sum of two covalent radii, or 0.3 Å with H.", "binding": "It is bonded to 1 Ru of the surface.", "bonds_to_the_surface": {"adsorbate N to surface Ru (which had 5 O among its neighbours)": {"ang": [1.6], "bond_index_ICOBI": [2.49]}}, "height_of_its_lowest_N_over_the_outermost_O_ang": 0.79, "largest_move_in_the_slab_but_for_H_ang": {"Ru": 0.54}, "shortest_distance_to_its_periodic_images_ang": 11.25}, "parts_of_the_energy_eV": {"straining_the_slab": 1.28, "joining_the_two_in_those_shapes": -4.97}, "rVV10's_term_within_the_whole_eV": -0.09, "bader_charges_e": {"net_on_the_adsorbate's_atoms": -0.37, "at_its_closest_bonds_before_and_after": {"surface Ru (which had 5 O among its neighbours)": [1.74, 1.9]}}, "work_function_clean_and_covered_eV": [5.68, 5.85], "d_band_centre_of_the_clean_site_from_the_fermi_level_eV": {"Ru": -1.33}, "moments_muB": {"free_adsorbate": 3.0, "clean_slab": 10.1, "slab_with_the_adsorbate": 11.3, "of_which_on_the_adsorbate_by_hirshfeld": 0.0, "sum_of_the_slab's_atoms'_sizes_clean_and_covered": [43.8, 43.7]}, "vibrations": {"about": "Harmonic and unscaled. The slab is fixed. Modes against the surface are rough, and those under 100 cm⁻¹ aren't listed.", "adsorbed_per_cm": [1050, 247, 206], "change_of_zero_point_energy_on_adsorption_eV": 0.09}, "other_relaxed_structures": [{"binding": "It is bonded to 1 O and 1 Ru of the surface. Within the slab 1 Ru–O bond opened.", "closest_bonds": ["adsorbate N to surface Ru (which had 6 O among its neighbours), 1.79 Å", "adsorbate N to surface O (which had bonds to 2 Ru), 1.22 Å"], "energy_from_the_same_zero_eV": -3.1}], "structure": {"about": "In Å, from the slab's nearest atom, with z along the outward normal.", "cell_ang": [[11.253, 0.0, 0.0], [-4.165, 10.454, 0.0], [0.0, 0.0, 26.0]], "adsorbate": ["N 0.00 0.00 1.60"], "nearest_atoms_of_the_slab": ["Ru 0.00 0.00 0.00", "O -1.97 -0.13 -0.35", "O -0.61 1.88 -0.35", "O 1.97 0.13 -0.35", "O 0.61 -1.88 -0.35", "O -1.78 -2.63 0.81", "O 1.78 2.63 0.81", "Ru -2.55 1.73 -0.57", "Ru 2.55 -1.73 -0.57", "O 0.00 0.00 -2.35"]}}, "as_the_other_functionals_relaxed_it": {"rev-vdW-DF2": {"lattice_longer_by_percent": 0.6, "bond_from_its_N_to_Ru_ang": 1.62}, "vdW-DF2": {"lattice_longer_by_percent": 3.1, "binding": "It is bonded to 1 Ru of the surface. Within the slab 1 Ru–O bond opened.", "bond_from_its_N_to_Ru_ang": 1.63}, "RPBE": {"lattice_longer_by_percent": 1.7, "binding": "It is bonded to 1 Ru of the surface. Within the slab 1 Ru–O bond opened.", "bond_from_its_N_to_Ru_ang": 1.61}}, "orbital_levels_from_the_vacuum_eV": {"about": "An empty level within 1.2 eV of the vacuum is left out.", "r²SCAN+rVV10": {"free_adsorbate": {"highest_filled": -8.85, "lowest_empty": -3.11}}}, "runs_below": "They are those on the slab with its adsorbate, and any that ran out of memory. The references' had like inputs, and are left out with their warnings. The first steps were stopped after six on purpose, which the DFT code can call a failure.", "run_times": ["relaxations with a learned potential, and not DFT (109 atoms): 10 s on one shared H100.", "search for poses with the learned potential PET-MAD-S 1.6.0 and D3 (109 atoms): 449 s on 16 vCPUs (AMD EPYC).", "r²SCAN+rVV10 first steps from several poses in the DFT code, 4 runs (109 atoms): 726 to 1,643 s each on 8 vCPUs (AMD EPYC, Intel Xeon).", "r²SCAN+rVV10 forces at displaced structures, for vibrations, in the DFT code (109 atoms): 1,205 s on 8 vCPUs (Intel Xeon).", "r²SCAN+rVV10 single point, 3 runs (109 atoms): 605 to 1,218 s each on 16 vCPUs (AMD EPYC, Intel Xeon).", "rev-vdW-DF2 relaxation, 2 runs (109 atoms): 285 to 911 s each on 8 vCPUs (AMD EPYC, Intel Xeon).", "rev-vdW-DF2 single point, 2 runs (109 atoms): 763 to 903 s each on 16 vCPUs (AMD EPYC).", "run in the DFT code that needed more memory, 2 runs: 315 to 407 s each on 8 vCPUs (Intel Xeon).", "vdW-DF2 relaxation, 2 runs (109 atoms): 249 to 270 s each on 16 vCPUs (AMD EPYC).", "vdW-DF2 single point, 2 runs (109 atoms): 532 to 1,114 s each on 16 vCPUs (AMD EPYC).", "RPBE relaxation, 2 runs (109 atoms): 368 to 1,307 s each on 8 vCPUs (Intel Xeon).", "RPBE single point, 2 runs (109 atoms): 613 to 801 s each on 16 vCPUs (AMD EPYC, Intel Xeon)."]}